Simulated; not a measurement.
{"formula": "C28H16N10NiS4", "space_group": "I-4", "property": "relaxed structure and formation energy", "method": {"name": "r²SCAN+rVV10", "program": "dft", "known_error": "On molecular and organic crystals with hydrogen in our tests, none with a Hubbard U, it put 14 formation energies 0.1 eV per atom below their measured enthalpies, and made volumes 5% too small, on average. Its competing phases and elements may have used any of our builds. Put on one zero, their energies agreed within 0.13 meV per atom in nine of ten, but about one magnetic run in fifty ended in another state."}, "notes": ["The hull is built from a list of measured and predicted phases of these elements, in the same method. Most of those were relaxed by a learned potential and then loosely by DFT, which in a few left the potential's cell as it was.", "In our tests the cohesive energies of 22 transition metals missed by 0.4 eV per atom on average, and a compound carries its elements' errors in proportion.", "The formation energy leaves out zero-point energy, which matters with so much hydrogen.", "The cohesive energy is relative to free atoms, and not to free molecules.", "An organic compound can lie far above the hull and still keep, since its bonds change only over high barriers.", "The groups are judged by their atoms' distances, and leave out bonds to metals.", "A label such as C1 counts that element's sites, in the structure's order.", "The formation energy is relative to ferromagnetic fcc Ni, graphite, N₂ molecules, H₂ molecules and orthorhombic S₈.", "Our list of phases has no other structure of this formula, so none was compared.", "Without a U, the gap in r²SCAN+rVV10 of a compound with moments on an open d shell can be several times too narrow.", "r²SCAN+rVV10 can choose the wrong magnetic order, or give one to a crystal that really has none."], "caution": "Some of these results are doubtful; see the notes after them.", "structure": {"cell": {"a": 10.257, "c": 12.779}, "sites": [["Ni", "2a", 0, 0, 0], ["C", "8g", 0.0057, 0.2829, 0.4792], ["C", "8g", 0.0215, 0.2767, 0.5871], ["C", "8g", 0.0765, 0.6804, 0.6551], ["C", "8g", 0.0816, 0.1923, 0.1426], ["C", "8g", 0.1104, 0.6655, 0.4412], ["C", "8g", 0.1231, 0.2896, 0.9906], ["C", "8g", 0.1316, 0.3071, 0.8826], ["N", "4e", 0, 0, 0.1593], ["N", "8g", 0.0414, 0.1001, 0.2123], ["N", "8g", 0.0766, 0.1804, 0.0398], ["H", "8g", 0.0617, 0.6863, 0.7388], ["H", "8g", 0.0805, 0.2466, 0.4268], ["H", "8g", 0.1102, 0.2357, 0.619], ["H", "8g", 0.1011, 0.2295, 0.8305], ["S", "8g", 0.145, 0.339, 0.1877]], "relaxed_in": "r²SCAN+rVV10", "before_relaxation": {"source": "a measured one from the Crystallography Open Database", "space_group": "I-4", "cell": {"a": 10.256, "c": 13.16}, "sites": [["Ni", "2a", 0, 0, 0], ["C", "8g", 0.0088, 0.2841, 0.4778], ["C", "8g", 0.0236, 0.2758, 0.5804], ["C", "8g", 0.0742, 0.6829, 0.6491], ["C", "8g", 0.0788, 0.1937, 0.1359], ["C", "8g", 0.1078, 0.6636, 0.4395], ["C", "8g", 0.1212, 0.2938, 0.992], ["C", "8g", 0.1313, 0.3104, 0.8868], ["N", "4e", 0, 0, 0.1558], ["N", "8g", 0.0408, 0.1001, 0.208], ["N", "8g", 0.0752, 0.1829, 0.0388], ["H", "8g", 0.0604, 0.6908, 0.7202], ["H", "8g", 0.0757, 0.2552, 0.4332], ["H", "8g", 0.1025, 0.241, 0.6068], ["H", "8g", 0.1033, 0.2441, 0.8414], ["S", "8g", 0.1424, 0.3397, 0.1836]]}}, "values": {"formation_energy_eV_per_atom": 0.095, "energy_above_hull_meV_per_atom": 268, "cohesive_energy_eV_per_atom": 5.3, "band_gap_eV": 1.39, "gap_is_direct": true, "least_direct_gap_eV": 1.39, "density_g_per_cm3": 1.68, "volume_Å3_per_atom": 11.39, "magnetic_order": "ferromagnetic", "kind_of_order_is_decided_in_this_method": false, "net_moment_μB_per_formula_unit": 2.0, "covalent_groups_of_non_metals_per_formula_unit": {"C14H8N5S2": 2}, "dimensions_of_bonding": 0, "is_polar": false, "nearest_neighbours_Å": {"C–H": 1.08, "N–N": 1.3, "C–N": 1.32, "C–C": 1.38, "C–S": 1.74, "Ni–N": 2.04}, "neighbours": {"Ni": "6 N (2 at 2.04 and 4 at 2.07 Å)", "C1, C2, C3 and C7": "1 H at 1.08 Å and 2 C at 1.38 to 1.40 Å (C–C–C 118 to 121°)", "C4": "2 N at 1.32 and 1.36 Å (125° apart) and 1 S at 1.74 Å", "C5": "2 C at 1.39 and 1.41 Å (121° apart) and 1 S at 1.74 Å", "C6": "1 N at 1.37 Å and 2 C at 1.39 and 1.41 Å", "N1": "2 N at 1.30 Å (117° apart) and 1 Ni at 2.04 Å", "N2": "1 N at 1.30 Å and 1 C at 1.36 Å (N–N–C 108°)", "N3": "2 C at 1.32 and 1.37 Å (112° apart) and 1 Ni at 2.07 Å", "H1, H2, H3 and H4": "1 C at 1.08 Å", "S": "2 C at 1.74 Å (89° apart)"}, "lowest_mixture_of_other_formulas": [{"formula": "C", "share_of_atoms": 0.407}, {"formula": "C3H6N6", "space_group": "P2_1/c", "share_of_atoms": 0.339, "formation_energy_eV_per_atom": -0.23}, {"formula": "(NH4)2S", "space_group": "Fm-3m", "share_of_atoms": 0.14, "formation_energy_eV_per_atom": -0.377, "structure_is_from": "OQMD"}, {"formula": "(NH4)2S5", "space_group": "P2_1/c", "share_of_atoms": 0.064, "formation_energy_eV_per_atom": -0.3, "structure_is_from": "the Materials Project"}, {"formula": "NiS2", "space_group": "Pa-3", "share_of_atoms": 0.051, "formation_energy_eV_per_atom": -0.46, "structure_is_from": "the Materials Project"}], "energy_above_that_mixture_meV_per_atom": 268}, "measured": ["Measured at 113 K: a = 10.256 Å and c = 13.160 Å (Xue et al., New Journal of Chemistry, 2017; COD 1546581). The relaxed volume is 2.9% smaller. In the measured cell, the relaxed fractional coordinates put every atom but H within 0.10 Å of its measured place, and every H within 0.25 Å. A measured place of H is often rough, above all where it was found with X-rays, which hardly see H and put it too near the atom that it is bonded to."], "notes_on_the_results": {"notes": ["DFT reaches this structure both by itself and after a learned potential has taken the relaxation's first steps. No distortion of lower symmetry was looked for, except any that an order of spins or orbitals brings, so the crystal may be unstable against one.", "The strongest bonds, judged by their lengths, form separate NiC₂₈N₁₀H₁₆S₄ groups, and the shortest contact between those is H–H at 2.22 Å. Between atoms other than H it is C–N at 3.33 Å.", "The magnetic order is undecided, since the lowest states are too close to rank with confidence. The spins lie 9.7 Å or more apart and hardly couple, so they would be paramagnetic at all but the lowest temperatures.", "The band gap is direct, at the zone-boundary point k = (0.5, 0.5, 0). Both edges of the gap belong to the majority spin. Here k is in the reciprocal axes of the conventional cell."]}, "run_times": {"relaxation_and_ground_state": ["The learned potential PET-OMat, first guess at the structure, which DFT may not use (59 atoms): 14 s on 4 vCPUs (Intel Xeon).", "r²SCAN+rVV10 single point, 7 runs: from 5 s (59 atoms, 2×2×2 k-mesh, spin-polarised, light settings) to 38 s (59 atoms, 4×4×4 k-mesh, spin-polarised) on 16 vCPUs, summing to 2.4 min.", "r²SCAN+rVV10 single point (59 atoms, 2×2×2 k-mesh, light settings): 27 s on 4 vCPUs (Intel Xeon).", "r²SCAN+rVV10 relaxation, 5 runs (spin-polarised): from 18 s (59 atoms, 2×2×2 k-mesh, 10 steps) to 49 s (118 atoms, 32 k-points, 2 steps) on 16 vCPUs, summing to 2.5 min.", "r²SCAN+rVV10 single point with band energies, 2 runs (59 atoms, 4×4×4 k-mesh, spin-polarised): 28 s (bands at 29 k-points) and 1.9 min (bands at 26 k-points) on 16 vCPUs.", "Together these used 2.0 vCPU-hours."]}}